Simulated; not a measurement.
{"formula": "Ca2Te2O7", "space_group": "Cm", "property": "infrared spectrum", "method": {"name": "r²SCAN, from the harmonic vibrations at Γ and the Born charges", "program": "dft", "known_error": "In our tests of r²SCAN on 200 measured infrared and Raman lines of 41 crystals, half of the frequencies were within 1.6% and nine in ten within 7%, soft ones worst, but no intensity was compared with a measurement."}, "notes": ["By symmetry, the optical modes are 17A′ + 13A″, seen in both Raman and infrared spectra.", "Only a few kinds of bond are examined in naming a mode's motion, so it may also stretch others.", "The lines are at their harmonic, transverse frequencies. Stability away from Γ wasn't calculated. Intensities are areas, averaged over directions and for a mole of the formula as it's written. A relative one has the largest as 100. Brackets give the direction of the field that is absorbed. Only the main shares of the kinetic energy are given.", "The values leave out spin–orbit coupling.", "The remaining notes are on the crystal's structure and ground state.", "The gap in r²SCAN is typically 20 to 30% too narrow, by our tests."], "caution": "Some of these results are doubtful; see the notes after them.", "structure": {"cell": {"a": 7.392, "b": 8.437, "c": 5.11, "beta": 90.26}, "sites": [["Ca", "4b", 0, 0.2255, 0], ["Te", "2a", 0.2151, 0, 0.5255], ["Te", "2a", 0.7038, 0, 0.4677], ["O", "2a", 0.0991, 0, 0.2062], ["O", "2a", 0.4375, 0, 0.3232], ["O", "2a", 0.9701, 0, 0.6762], ["O", "4b", 0.2436, 0.3367, 0.2315], ["O", "4b", 0.2705, 0.1761, 0.7262]], "relaxed_in": "r²SCAN", "starting_structure": "a calculated one from the Alexandria database"}, "values": {"infrared_active_lines": 30, "strongest_line_cm-1": 708, "its_intensity_km_per_mol": 1115, "total_intensity_km_per_mol": 7616, "highest_polar_longitudinal_frequency_cm-1": 823, "lines": [{"frequency_cm-1": 82, "symmetry": "A′ (⊥ b)", "relative_intensity": 44, "raman_active": true, "kinetic_energy": "Te 63%, O 20%, Ca 17%"}, {"frequency_cm-1": 99, "symmetry": "A″ (∥ b)", "relative_intensity": 5, "raman_active": true, "kinetic_energy": "O 52%, Ca 41%"}, {"frequency_cm-1": 114, "symmetry": "A″ (∥ b)", "relative_intensity": 0, "raman_active": true, "kinetic_energy": "Te 71%, O 21%"}, {"frequency_cm-1": 132, "symmetry": "A″ (∥ b)", "relative_intensity": 12, "raman_active": true, "kinetic_energy": "O 93%"}, {"frequency_cm-1": 160, "symmetry": "A′ (⊥ b)", "relative_intensity": 9, "raman_active": true, "kinetic_energy": "Te 70%, O 27%"}, {"frequency_cm-1": 179, "symmetry": "A″ (∥ b)", "relative_intensity": 6, "raman_active": true, "kinetic_energy": "O 58%, Ca 42%"}, {"frequency_cm-1": 184, "symmetry": "A′ (⊥ b)", "relative_intensity": 7, "raman_active": true, "kinetic_energy": "Ca 72%, Te 19%"}, {"frequency_cm-1": 202, "symmetry": "A″ (∥ b)", "relative_intensity": 8, "raman_active": true, "kinetic_energy": "Ca 62%, O 31%"}, {"frequency_cm-1": 209, "symmetry": "A′ (⊥ b)", "relative_intensity": 42, "raman_active": true, "kinetic_energy": "Ca 69%, O 17%"}, {"frequency_cm-1": 231, "symmetry": "A″ (∥ b)", "relative_intensity": 0, "raman_active": true, "kinetic_energy": "O 69%, Ca 30%"}, {"frequency_cm-1": 237, "symmetry": "A′ (⊥ b)", "relative_intensity": 20, "raman_active": true, "kinetic_energy": "O 96%"}, {"frequency_cm-1": 260, "symmetry": "A″ (∥ b)", "relative_intensity": 0, "raman_active": true, "kinetic_energy": "O 47%, Ca 43%"}, {"frequency_cm-1": 265, "symmetry": "A′ (⊥ b)", "relative_intensity": 52, "raman_active": true, "kinetic_energy": "Ca 54%, O 38%"}, {"frequency_cm-1": 278, "symmetry": "A′ (⊥ b)", "relative_intensity": 26, "raman_active": true, "kinetic_energy": "O 69%, Ca 23%"}, {"frequency_cm-1": 322, "symmetry": "A″ (∥ b)", "relative_intensity": 4, "raman_active": true, "kinetic_energy": "O 52%, Ca 38%"}, {"frequency_cm-1": 330, "symmetry": "A′ (⊥ b)", "relative_intensity": 89, "raman_active": true, "kinetic_energy": "O 61%, Te 24%"}, {"frequency_cm-1": 345, "symmetry": "A′ (⊥ b)", "relative_intensity": 14, "raman_active": true, "kinetic_energy": "O 83%, Te 16%"}, {"frequency_cm-1": 359, "symmetry": "A″ (∥ b)", "relative_intensity": 13, "raman_active": true, "kinetic_energy": "O 87%"}, {"frequency_cm-1": 372, "symmetry": "A″ (∥ b)", "relative_intensity": 17, "raman_active": true, "kinetic_energy": "O 92%"}, {"frequency_cm-1": 387, "symmetry": "A′ (⊥ b)", "relative_intensity": 12, "raman_active": true, "kinetic_energy": "O 92%"}, {"frequency_cm-1": 424, "symmetry": "A′ (⊥ b)", "relative_intensity": 22, "raman_active": true, "kinetic_energy": "O 75%, Te 22%"}, {"frequency_cm-1": 447, "symmetry": "A″ (∥ b)", "relative_intensity": 12, "raman_active": true, "kinetic_energy": "O 95%"}, {"frequency_cm-1": 475, "symmetry": "A′ (⊥ b)", "relative_intensity": 6, "raman_active": true, "kinetic_energy": "O 92%"}, {"frequency_cm-1": 549, "symmetry": "A′ (⊥ b)", "relative_intensity": 50, "raman_active": true, "kinetic_energy": "O 96%", "motion": "stretches Te–O"}, {"frequency_cm-1": 616, "symmetry": "A′ (⊥ b)", "relative_intensity": 27, "raman_active": true, "kinetic_energy": "O 97%", "motion": "stretches Te–O"}, {"frequency_cm-1": 708, "symmetry": "A″ (∥ b)", "relative_intensity": 100, "raman_active": true, "kinetic_energy": "O 90%", "motion": "stretches Te–O"}, {"frequency_cm-1": 746, "symmetry": "A″ (∥ b)", "relative_intensity": 9, "raman_active": true, "kinetic_energy": "O 88%", "motion": "stretches Te–O"}, {"frequency_cm-1": 750, "symmetry": "A′ (⊥ b)", "relative_intensity": 26, "raman_active": true, "kinetic_energy": "O 95%", "motion": "stretches Te–O"}, {"frequency_cm-1": 770, "symmetry": "A′ (⊥ b)", "relative_intensity": 11, "raman_active": true, "kinetic_energy": "O 91%", "motion": "stretches Te–O"}, {"frequency_cm-1": 775, "symmetry": "A′ (⊥ b)", "relative_intensity": 38, "raman_active": true, "kinetic_energy": "O 92%", "motion": "stretches Te–O"}]}, "ground_state": {"method": "r²SCAN", "program": "dft", "energy_above_hull_meV_per_atom": 64, "magnetic_order": "none"}, "notes_on_the_results": {"notes": ["The second strongest line, at 330 cm⁻¹, is 89% as strong as the strongest, so a small error could make them change places.", "The Born charges, as means over directions and each element's atoms, are 2.58 for Ca, 4.26 for Te and −1.95 for O. A line's dipole needn't follow from the mean Born charges, since their principal values run from 2.06 to 6.33 for Te and from −3.90 to −1.10 for O.", "In this method a strain lowers the structure's energy, so it is mechanically unstable, and these values are for it undistorted.", "The remaining notes are on the crystal's structure and ground state.", "The crystal's relaxation moved far from the starting structure."]}, "run_times": {"this_property": ["r²SCAN DFPT Γ-point phonons, permittivity and Born charges with their ground state (11 atoms, 54 k-points, further k-points of its own for the field's response): 29 s on 16 vCPUs (Intel Xeon)."]}}